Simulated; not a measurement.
{"formula": "GeSe", "space_group": "Pnma", "property": "point defect", "of": {"defect": "interstitial H"}, "method": {"name": "HSE06 supercell at one k-point, with the atoms relaxed from where r²SCAN+rVV10 left them after a search in PBEsol, and corrected for its size, with r²SCAN+rVV10's changes of energy in a larger supercell of 96 atoms", "program": "VASP 6.6.1, with our DFT code for the band gap and the permittivities, and pydefect 0.10.1 for the correction", "known_error": "Hydrogen's levels were 0.09 eV from measured ones on average in eight semiconductors; those tests had no larger supercell and no relaxation in the hybrid."}, "notes": ["Charges from +1 to −1 were calculated, in a supercell of 48 atoms whose images lie 9.9 Å apart. There, at one mean-value k-point, away from Γ, VASP relaxed 26 defect structures with PBEsol, and then, with r²SCAN+rVV10, the best at each charge that the defect held. A relaxation stops, often at its first step in the second functional, once it is predicted to gain under 4 meV more in the first or 8 meV in the second, and that gain is counted. One that runs out of steps may have up to 50 meV left. The size correction (after Kumagai and Oba) uses a static permittivity of 17 to 22 by axis.", "Only the nearest neighbours are listed, so longer bonds may be left out.", "The remaining notes are on the crystal's structure and ground state.", "A real form can lie above another if it is made at high pressure or temperature. DFT can also misrank two forms, as r²SCAN puts rutile above anatase, and hcp Co above bcc."], "caution": "The crystal's structure or ground state is in some doubt; see the notes after the results.", "values": {"host_band_gap_eV": 1.36, "stable_charges": [1, -1], "transition_levels": [{"charges": "+1/-1", "above_valence_band_eV": 0.95, "below_conduction_band_eV": 0.41}]}, "structure": {"cell": {"a": 10.957, "b": 3.798, "c": 4.547}, "sites": [["Ge", "4c", 0.1242, 0.25, 0.1164], ["Se", "4c", 0.3518, 0.25, 0.9896]], "relaxed_in": "r²SCAN+rVV10", "starting_structure": "a measured one from the Crystallography Open Database"}, "ground_state": {"method": "r²SCAN+rVV10", "program": "our DFT code", "energy_above_hull_meV_per_atom": 29, "magnetic_order": "none"}, "notes_on_the_results": {"notes": ["VASP then relaxed the perfect cell and three of the defect's structures in HSE06, on the same lattice but without dispersion forces. The perfect cell's atoms moved by up to 0.02 Å, which gained 0.01 eV, and the defect's structures were given the same moves beforehand. The valence-band top is the perfect cell's highest level, moved by r²SCAN's step from its k-point to the true top, and the gap of 1.4 eV is HSE06's by our DFT code.", "With r²SCAN+rVV10, VASP also relaxed the states that are stable or nearly so in a larger supercell, of 96 atoms whose images lie 14.2 Å apart, and corrected them likewise. That changed their energies by +0.02 eV at +1, +0.01 eV at 0 and +0.08 eV at −1. HSE06 wasn't run in that cell, and its energies at those charges are given the same changes.", "As the Fermi level rises through the gap, the defect's charge goes from +1 to −1. (+1/−1) lies 0.95 eV above the valence-band top and 0.41 eV below the conduction-band bottom. It takes more than one electron at once (negative U), and there the charge 0 lies 0.40 eV higher by a hydrogen-like estimate.", "Counting from the valence-band top, the study from r²SCAN+rVV10's energies, in the same gap, has (+1/−1) at 0.87 eV.", "At a charge of +1, it has 1 Ge at 1.52 Å. At a charge of −1, it has 2 Ge at 1.78 Å.", "The defect's own relaxation in HSE06 gained 0.02 eV at +1, 0.03 eV at 0 and 0.01 eV at −1.", "From H₂ gas at 1000 K and 1 bar, whatever else that would form, H⁺ costs 0.65 eV with the Fermi level at the valence-band top.", "The remaining notes are on the crystal's structure and ground state.", "The crystal lies 29 meV per atom above another structure of this formula, one from Alexandria in space group R-3m.", "At its size, the gap in r²SCAN+rVV10 is typically 20 to 40% too narrow, by our tests, and can be under half the real one."]}, "run_times": {"this_property": ["Our DFT code, r²SCAN single point, 2 runs (8 atoms): 8 s (60 k-points) and 13 s (210 k-points) on 4 vCPUs (AMD EPYC).", "Our DFT code, r²SCAN single point with band energies, 3 runs (8 atoms): from 5 s (120 k-points, bands at 4 k-points) to 14 s (60 k-points, bands at 84 k-points) on 4 vCPUs (AMD EPYC), summing to 28 s.", "Our DFT code, HSE06 single point with band energies (8 atoms, 108 k-points, bands at 6 k-points): 1.9 min on 16 vCPUs (AMD EPYC).", "Our DFT code, r²SCAN DFPT Γ-point phonons, permittivity and Born charges with their ground state (8 atoms, 120 k-points, 576-point k-mesh for the density and further k-points of its own for the field's response): 93 s on 16 vCPUs (AMD EPYC).", "pydefect, finite-size charge corrections, 28 runs: 2 to 3 s each on 4 vCPUs, summing to 64 s.", "Its runs, timed or not, include those on the perfect crystal, and the semilocal search for the defect's structures."]}}